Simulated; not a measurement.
{"formula": "MnPd4Al5", "space_group": "P4/mmm", "property": "magnetic ground state among collinear orders", "method": {"name": "r²SCAN", "program": "dft", "known_error": "On metals of V to Ni other than oxides and halides in our tests, it told rightly whether a magnet has a net moment or is an antiferromagnet in 82 of 96, made strong magnets' net moments 14% too large on average, and gave moments to 13 of 22 that have no magnetic order. Its competing phases and elements may have used any of our builds. Put on one zero, their energies agreed within 0.13 meV per atom in nine of ten, but about one magnetic run in fifty ended in another state."}, "notes": ["The moments are spins alone, and a site's is that within a sphere whose radius is about 0.4 of its atom's shortest bond.", "A label such as Al2 counts that element's sites, in the structure's order.", "Plain r²SCAN's moments in the antiferromagnetic metals that we tested were about right where the measured ones are large, but 1 to 2 μB too high where those are about 2 μB or less. Plain r²SCAN also gives moments, small or large, to many metals that have no magnetic order."], "caution": "Some of these results are doubtful; see the notes after them.", "structure": {"cell": {"a": 3.005, "c": 15.719}, "sites": [["Mn", "1a", 0, 0, 0], ["Pd", "2g", 0, 0, 0.2024], ["Pd", "2g", 0, 0, 0.4001], ["Al", "1d", 0.5, 0.5, 0.5], ["Al", "2h", 0.5, 0.5, 0.1023], ["Al", "2h", 0.5, 0.5, 0.3017]], "relaxed_in": "r²SCAN", "starting_structure": "a calculated one from the Alexandria database"}, "values": {"magnetic_order": "antiferromagnetic", "kind_of_order_is_decided_in_this_method": false, "net_moment_μB_per_formula_unit": 0.0, "site_moments_μB": {"Mn": [3.33, -3.33], "Al2": [0.07, -0.07]}, "list_of_orders": [{"order": "parallel spins", "energy_meV_per_magnetic_atom": 0}, {"order": "the ground state's order (spins opposed in none of the Mn–Mn pairs at 3.01 Å, none at 4.26 Å and all at 15.63 Å)", "energy_meV_per_magnetic_atom": 6.6}, {"order": "spins opposed in 1/4 of the Mn–Mn pairs at 3.01 Å, half at 4.26 Å and none at 15.63 Å", "energy_meV_per_magnetic_atom": 66}, {"order": "spins opposed in half of the Mn–Mn pairs at 3.01 Å, all at 4.26 Å and none at 15.63 Å", "energy_meV_per_magnetic_atom": 79}, {"order": "spins opposed in all of the Mn–Mn pairs at 3.01 Å, none at 4.26 Å and all at 15.63 Å", "energy_meV_per_magnetic_atom": 135}]}, "ground_state": {"method": "r²SCAN", "program": "dft", "energy_above_hull_meV_per_atom": 40}, "notes_on_the_results": {"notes": ["By their coarse meshes of k-points, the list's energies can be several meV off.", "The magnetic order is undecided, since the lowest states are too close to rank with confidence. One of them has a net moment of 3.2 μB per formula unit, and the values are for another. Spins are parallel out to 15.32 Å, and opposed in all of the Mn–Mn pairs at 15.72 Å and in all at 16.00 Å. The spins form alternating (001) layers, 15.7 Å apart.", "This is the lowest state found from eight collinear starts. The list's distances and energies, per Mn, are from rougher runs with fewer k-points, on the structure relaxed from parallel spins. With the two compared states relaxed and with the full k-points, this state lies 0.6 meV per Mn below parallel spins. The list leaves out further states, from +79 up."]}}